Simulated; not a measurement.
{"formula": "AgH4F5", "space_group": "I4_1/a", "property": "refractive index and optical absorption", "method": {"name": "r²SCAN by independent particles, moved to HSE06's gap, without excitons, local fields, phonons or spin–orbit coupling", "program": "dft", "known_error": "In our tests on 54 crystals with direct gaps over 1.2 eV, it missed the refractive index measured below the gap by 3% on average, while Abbe numbers were about a quarter too high, and absorption near the edge was often only half the measured."}, "notes": ["The onsets rest on HSE06's gap, which is too narrow in such halides, and leave out excitons, which lower a real edge and so take back part of that error. In our tests on five, that gap lay from 1.5 eV under the measured edge of absorption to 0.3 above it.", "The remaining notes are on the crystal's structure and ground state.", "r²SCAN puts Cu's and Ag's filled d levels too high, so such a compound's gap is typically 1 to 2 eV too narrow, and can close."], "caution": "Some of these results are doubtful; see the notes after them.", "values": {"refractive_index_at_long_wavelengths": 1.39, "electronic_permittivity": 1.93, "refractive_index_at_589_nm": 1.39, "refractive_index_at_589_nm_by_polarisation": {"across c": 1.4, "along c": 1.39}, "birefringence_at_long_wavelengths": 0.005, "birefringence_at_589_nm": 0.005, "abbe_number": 93, "onset_of_direct_absorption_at_1_per_μm_eV": 6.3, "onset_above_band_gap_eV": 1.18, "onset_of_direct_absorption_at_10_per_μm_eV": 8.88, "direct_absorption_at_589_nm_per_μm": 0, "efficiency_of_an_ideal_solar_cell_0.5_μm_thick_by_direct_absorption_percent": 0.0}, "structure": {"origin_choice": 2, "cell": {"a": 5.989, "c": 12.173}, "sites": [["Ag", "4a", 0, 0.25, 0.125], ["H", "16f", 0.1237, 0.0874, 0.6898], ["F", "4b", 0, 0.25, 0.625], ["F", "16f", 0.2115, 0.4813, 0.2679]], "relaxed_in": "r²SCAN", "starting_structure": "a guess, made by putting other elements into another crystal's structure, and relaxing or resizing it with learned potentials"}, "ground_state": {"method": "r²SCAN", "program": "dft", "energy_above_hull_meV_per_atom": 1, "magnetic_order": "none"}, "notes_on_the_results": {"notes": ["Every transition is moved up by 1.63 eV, which makes the least direct gap 5.13 eV, as in HSE06. That is also its band gap.", "The transition across r²SCAN's least direct gap, at Γ, is forbidden or nearly so: its Kane energy 2|p|²/m is under 0.01 eV. No transition at that point up to 3.0 eV higher has a mean Kane energy of 1 eV.", "Direct absorption that is under 1 per μm, but can still matter in a thick piece, begins at the least direct gap of 5.13 eV.", "Some polarisation reaches 1 per μm at 6.16 eV, and at 6.40 eV all of them do, a spread of 0.24 eV. By axis, it is first reached at 6.40 eV across c and 6.16 eV along c.", "Up to 12 eV, the mean ε₂, smoothed by 0.1 eV, has a peak of 1.0 at 10.3 eV.", "Spin–orbit coupling, which is left out, narrows the least direct gap by 0.14 eV, and may move the onsets by as much."]}, "run_times": {"this_property": ["HSE06 single point with band energies (20 atoms, 32 k-points, bands at 2 k-points): 12 s on 16 vCPUs (Intel Xeon).", "r²SCAN single point with independent-particle optics (20 atoms, 75 k-points, 110 bands, k·p interpolation between the k-points): 47 s on 4 vCPUs (Intel Xeon).", "r²SCAN single point with independent-particle optics (20 atoms, 75 k-points, 1 k-point for the optics, 30 empty bands): 13 s on 4 vCPUs (Intel Xeon).", "Together these used 7.2 vCPU-minutes."]}}